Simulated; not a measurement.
{"formula": "BaGe(PO4)2", "space_group": "C2/m", "property": "point defect", "of": {"defect": "Ge vacancy"}, "method": {"name": "HSE06 supercell at one k-point, with the atoms held where r²SCAN left them after a search in PBEsol, and corrected for its size", "program": "VASP 6.6.1, with our DFT code for the band gap and the permittivities, and pydefect 0.10.1 for the correction", "known_error": "This sort of defect wasn't checked systematically, but donors' levels deeper than 0.1 eV were 0.3 eV from measured ones on average, and anion vacancies' 0.5 eV; it binds localised holes less deeply than our study in r²SCAN, by up to 2 eV in the widest gaps."}, "notes": ["Charges from +4 to −4 were calculated, in a supercell of 96 atoms whose images lie 10.6 Å apart. There, at one mean-value k-point, away from Γ, VASP relaxed 66 defect structures with PBEsol, and then, with r²SCAN, the best at each charge that the defect held. A relaxation stops, often at its first step in the second functional, once it is predicted to gain under 4 meV more in the first or 8 meV in the second, and that gain is counted. One that runs out of steps may have up to 50 meV left. The size correction (after Kumagai and Oba) uses a static permittivity of 7.1 to 10.5 by axis.", "Each charge's spin was chosen at a k-point that splits degenerate levels, and in PBEsol unless another came close there, so a higher one may be the true one. Only the nearest neighbours are listed, so longer bonds may be left out.", "The remaining notes are on the crystal's structure and ground state.", "The gap in r²SCAN is typically 20 to 30% too narrow, by our tests."], "caution": "Some of these results are doubtful; see the notes after them.", "structure": {"cell": {"a": 7.978, "b": 5.091, "c": 7.735, "beta": 95.07}, "sites": [["Ba", "2a", 0, 0, 0], ["Ge", "2c", 0, 0, 0.5], ["P", "4i", 0.3694, 0, 0.696], ["O", "4i", 0.2291, 0, 0.5493], ["O", "4i", 0.3174, 0, 0.8794], ["O", "8j", 0.0189, 0.253, 0.3244]], "relaxed_in": "r²SCAN", "starting_structure": "a measured one from the Crystallography Open Database"}, "values": {"host_band_gap_eV": 6.54, "stable_charges": null, "transition_levels": [{"charges": "+2/0", "above_valence_band_eV": null, "below_conduction_band_eV": null}, {"charges": "0/-2", "above_valence_band_eV": null, "below_conduction_band_eV": null}, {"charges": "-2/-3", "above_valence_band_eV": 2.87, "below_conduction_band_eV": 3.67}, {"charges": "-3/-4", "above_valence_band_eV": 3.26, "below_conduction_band_eV": 3.28}]}, "ground_state": {"method": "r²SCAN", "program": "our DFT code", "energy_above_hull_meV_per_atom": 0, "magnetic_order": "none"}, "notes_on_the_results": {"notes": ["VASP then ran HSE06 on five of the defect's structures and on the perfect cell, with the atoms held. Those are the states that were stable in r²SCAN or might become so, and the hybrid hasn't tested any other charge. The valence-band top is the perfect cell's highest level, moved by r²SCAN's step from its k-point to the true top, and the gap of 6.5 eV is HSE06's by our DFT code.", "As the Fermi level rises through the gap, the defect's charge seems to go from +2 to 0, then −2, then −3, then −4. (+2/0) isn't settled: at a charge of +1, its electron might trap itself in so polar a crystal, and no distortion that would trap it was calculated. Whatever that state's energy, the charges +2 and 0 cross 1.49 eV above the valence-band top and 5.05 eV below the conduction-band bottom. The charge of 0 may not be stable at all, since the state at a charge of +1 may lie lower. (0/−2) isn't settled: at a charge of −1, a further hole may well be held like the one before it, but this method can't show by how much. Whatever that state's energy, the charges 0 and −2 cross 2.13 eV above the valence-band top and 4.41 eV below the conduction-band bottom. The charge of 0 may not be stable at all, since the state at a charge of −1 may lie lower. (−2/−3) lies 2.87 eV above the valence-band top and 3.67 eV below the conduction-band bottom. (−3/−4) lies 3.26 eV above the valence-band top and 3.28 eV below the conduction-band bottom.", "Counting from the valence-band top, the study from r²SCAN's energies, in the same gap, has (+2/0) unsettled at 1.21 eV; (0/−3) unsettled at 2.12 eV; (−3/−4) at 4.29 eV. That study's energy at a charge of −3 isn't plain r²SCAN's, whose self-interaction tends to spread a carrier. The trapped hole's energy is taken from its orbital, as calculated in the same structure without that carrier. Not all of that study's levels are settled.", "At a charge of −4, its 6 nearest O (at first 1.83 to 1.89 Å away) move by up to 0.4 Å outwards. At a charge of −3, with one unpaired electron and 80% of the atoms' spin on one O, its 6 nearest O (at first 1.83 to 1.89 Å away) move by up to 0.4 Å outwards. At a charge of −2, with two unpaired electrons and 78% of the atoms' spin on two O, its 6 nearest O (at first 1.83 to 1.89 Å away) move by up to 0.3 Å outwards. At a charge of 0, with two unpaired electrons and 74% of the atoms' spin on two O, its 6 nearest O (at first 1.83 to 1.89 Å away) move by up to 0.2 Å outwards and 0.2 Å inwards, and two O have formed a bond of 1.47 Å. At a charge of +2, one O atom nearby moves 2.1 Å, into the empty site, and then has 2 O at 1.42 to 1.49 Å, while 2 other O atoms move 1.7 to 2.0 Å, and 5 atoms have between them formed 3 O–O bonds of 1.42 to 1.49 Å.", "At a charge of −2, HSE06 leaves a force of 1.4 eV/Å, net of any in the perfect cell, on an atom, so that state might gain up to some tenths of an eV by relaxing. With self-interaction taken out, the study in r²SCAN traps a hole 4.29 eV from the valence-band top, at a charge of −3. Methods can differ by half an eV or more on such a carrier, even on one structure.", "At a charge of +4, 0 and −2 at least one starting structure didn't settle, or rearranged the whole cell, and is left out. At a charge of −2 or above, the vacancy's holes can bond the anions around it in many ways. So further starting structures brought those anions together, or moved one towards the empty site. The most promising new structures, if any, were also relaxed in r²SCAN, and count where it finds them clearly lower. A still lower one isn't ruled out.", "HSE06 often makes so wide a gap too narrow, by a few tenths of an eV or, in the widest, by over 2 eV, so levels may lie further from one edge or both than is given, and one just inside the true gap may be missed."]}, "run_times": {"this_property": ["Our DFT code, r²SCAN single point (12 atoms, 64 k-points): 8 s on 4 vCPUs (AMD EPYC).", "Our DFT code, HSE06 single point with band energies (12 atoms, 36 k-points, bands at 2 k-points): 40 s on 16 vCPUs (AMD EPYC).", "Our DFT code, r²SCAN single point with band energies (12 atoms, 147 k-points, bands at 4 k-points): 11 s on 4 vCPUs (AMD EPYC).", "Our DFT code, r²SCAN DFPT Γ-point phonons, permittivity and Born charges with their ground state (12 atoms, 64 k-points, further k-points of its own for the field's response): 19 s on 16 vCPUs (AMD EPYC).", "pydefect, finite-size charge corrections, 71 runs: 1 to 6 s each on 4 vCPUs, summing to 3.1 min.", "Its runs, timed or not, include those on the perfect crystal, and the semilocal search for the defect's structures."]}}